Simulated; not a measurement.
{"formula": "SrAl2Sn2", "space_group": "P-3m1", "property": "plasma frequency and Fermi velocity", "method": {"name": "r²SCAN", "program": "The DFT code and BoltzTraP2 26.3.1", "known_error": "In our tests on 28 metals, its plasma frequencies missed the measured ones by 13% in the median and were mostly too high, most of all in the magnets Fe and FeSn, at 1.7 and 2.6 times the measured."}, "notes": ["BoltzTraP2 interpolated the bands from 10184 irreducible k-points. The sums over the Fermi surface are at 300 K, without spin–orbit coupling. The plasma frequency is Drude's, unscreened. All electrons are taken to have one mean free path λ, which isn't calculated. Correlations that make electrons heavier are left out."], "structure": {"cell": {"a": 4.532, "c": 7.893}, "sites": [["Sr", "1a", 0, 0, 0], ["Al", "2d", "1/3", "2/3", 0.3749], ["Sn", "2d", "1/3", "2/3", 0.7321]], "relaxed_in": "r²SCAN", "starting_structure": "a calculated one from the Alexandria database"}, "values": {"plasma_frequency_eV": 1.8, "rms_fermi_velocity_1e5_m_per_s": 5.14, "resistivity_times_mean_free_path_1e-16_ohm_m2": 83.6, "lowest_plasma_frequency_eV": 1.2, "highest_plasma_frequency_eV": 2.04, "resistivity_times_mean_free_path_along_best_axis_1e-16_ohm_m2": 68.1, "resistivity_times_mean_free_path_along_worst_axis_1e-16_ohm_m2": 154}, "ground_state": {"method": "r²SCAN", "program": "dft", "energy_above_hull_meV_per_atom": 45, "magnetic_order": "none"}, "notes_on_the_results": {"notes": ["The plasma frequency is 2.04 eV in the ab plane and 1.20 along c, with a root mean square of 1.80. On their own k-mesh, these sums have 0.13 states per eV and atom at the Fermi level.", "The resistivity times λ is 68.1 × 10⁻¹⁶ Ω m² in the ab plane and 154 along c, with a harmonic mean of 83.6."]}, "run_times": {"this_property": ["r²SCAN single point with band energies, 2 runs (5 atoms, 375 k-points): 19 s (bands at 72 k-points) and 21 s (bands at 202 k-points) on 4 vCPUs (Intel Xeon).", "r²SCAN single point with band energies, 11 runs (5 atoms, 375 k-points): from 4 s (bands at 415 k-points) to 46 s (bands at 3,395 k-points) on 16 vCPUs, summing to 2.5 min.", "BoltzTraP2, band interpolation and Boltzmann transport, 4 runs (5 atoms, 4 bands): from 3 s (72 irreducible k-points) to 11 s (1,325 irreducible k-points) on 4 vCPUs (AMD EPYC), summing to 24 s.", "BoltzTraP2, band interpolation and Boltzmann transport, 2 runs (5 atoms, 4 bands): 50 s (3,649 irreducible k-points) and 7.9 min (10,184 irreducible k-points) on 32 vCPUs.", "Together these used 5.4 vCPU-hours."]}}